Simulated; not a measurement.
{"formula": "Sc4RuCu2Al", "space_group": "R-3m", "property": "Mössbauer parameters", "of": {"nucleus": "99Ru"}, "method": {"name": "r²SCAN", "program": "dft", "known_error": "In our tests its isomer shifts missed 11 measured ones by 0.06 mm/s on average, of a range of 1.9."}, "notes": ["The parameters are for atoms at rest. Velocities are for the γ ray of 89.4 keV. The coupling is eQVzz, for the excited level's tabulated quadrupole moment Q of +231 mb (Stone, IAEA, INDC(NDS)-0833, 2021).", "The isomer shift is against Ru metal, from the density at the nucleus by a straight line that is fitted to the measured shifts of 11 sites. Four of those are complex ions, which we calculated in salts of our own choice. We haven't compared this nucleus's calculated couplings with measured ones."], "values": {"sites": {"Ru": {"isomer_shift_mm_per_s": 0.22, "quadrupole_coupling_mm_per_s": 0.18, "Vzz_1e21_V_per_m2": 2.34, "asymmetry": 0, "Vzz_axis": "along c (towards a neighbouring Sc)"}}}, "structure": {"cell": {"a": 4.618, "c": 22.687}, "sites": [["Sc", "6c", 0, 0, 0.1181], ["Sc", "6c", 0, 0, 0.3697], ["Ru", "3a", 0, 0, 0], ["Cu", "6c", 0, 0, 0.2438], ["Al", "3b", 0, 0, 0.5]], "relaxed_in": "r²SCAN", "starting_structure": "a calculated one from the Alexandria database"}, "ground_state": {"method": "r²SCAN", "program": "dft", "energy_above_hull_meV_per_atom": 17, "magnetic_order": "none"}, "notes_on_the_results": {"notes": ["By Löwdin's projections, Ru's d orbitals hold 7.68 electrons, and dxy + dx²−y² − (dxz + dyz)/2 − dz² is +0.05, with z along the axis of Vzz. These counts move charge from anions to cations, so they compare only between sites with like neighbours, and to about 0.03 electron. A positive imbalance makes Vzz more positive, but uneven p orbitals, which aren't counted, often outweigh it."]}, "run_times": {"this_property": ["r²SCAN single point with electric field gradients (8 atoms, 2,916 k-points): 15 s on 16 vCPUs (AMD EPYC).", "r²SCAN single point with electric field gradients (8 atoms, 1,372 k-points): 25 s on 4 vCPUs (AMD EPYC).", "r²SCAN single point (8 atoms, 784 k-points): 23 s on 4 vCPUs (AMD EPYC).", "Together these used 7.2 vCPU-minutes."]}}